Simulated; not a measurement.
{"formula": "La5In2Si2", "space_group": "Cmce", "property": "electric field gradients and quadrupole couplings", "method": {"name": "r²SCAN", "program": "dft", "known_error": "These runs use the DFT code's usual PAW data, as the ground state did."}, "notes": ["The gradients are for atoms at rest. Vzz is the tensor's principal value of largest size. A coupling is the size of eQVzz/h, for the isotope's tabulated quadrupole moment Q (Stone, IAEA, INDC(NDS)-0833, 2021). A site's number counts its element's sites in the structure's order.", "Spin–orbit coupling is left out, which can move the gradients at and beside In. In our tests it moved some heavy elements' by next to nothing, and Bi's in Bi₂Se₃ by over half.", "The gradients are those of the magnetic state, whose order, uneven filling of the orbitals or slight distortion can give a site a gradient or an asymmetry that the structure's symmetry forbids. Where it makes a site's atoms differ, the largest is given. An NQR line leaves out the hyperfine field of that order, which would split it.", "The remaining notes are on the crystal's structure and ground state.", "r²SCAN can give a metal moments that are too large, or that the real one lacks, and can choose the wrong order."], "caution": "Some of these results are doubtful; see the notes after them.", "structure": {"cell": {"a": 16.592, "b": 8.081, "c": 8.176}, "sites": [["La", "4a", 0, 0, 0], ["La", "16g", 0.1276, 0.191, 0.3188], ["In", "8d", 0.2203, 0, 0], ["Si", "8f", 0, 0.1056, 0.6092]], "relaxed_in": "r²SCAN", "starting_structure": "a calculated one from the Alexandria database"}, "values": {"sites": {"La1": {"Vzz_1e21_V_per_m2": 6.88, "asymmetry": 0.89, "isotope": "139La", "quadrupole_coupling_size_MHz": 34.3, "highest_NQR_line_MHz": 6.72}, "La2": {"Vzz_1e21_V_per_m2": -5.63, "asymmetry": 0.78, "isotope": "139La", "quadrupole_coupling_size_MHz": 28.1, "highest_NQR_line_MHz": 5.63}, "In": {"Vzz_1e21_V_per_m2": 11.5, "asymmetry": 0.34, "Vzz_axis": "at 29° to its shortest bond (to La)", "isotope": "115In", "quadrupole_coupling_size_MHz": 214, "highest_NQR_line_MHz": 35.4}, "Si": {"Vzz_1e21_V_per_m2": 2.37, "asymmetry": 0.02}}}, "ground_state": {"method": "r²SCAN", "program": "dft", "energy_above_hull_meV_per_atom": 56, "magnetic_order": "antiferromagnetic"}, "notes_on_the_results": {"notes": ["By Löwdin's projections in the DFT code, In's p orbital along the axis of Vzz holds 0.68 electrons, and the two across it 0.80 each on average. These counts move charge from anions to cations, so they compare only between sites with like neighbours, and to about 0.03 electron. In our tests an imbalance of under 0.2 electron followed the gradient poorly.", "At La1, La2 and Si, a coarser mesh of k-points may change the gradient by up to a quarter, or by 0.04 × 10²¹ V/m² where it is small.", "Where the asymmetry is near 1, Vzz's sign and axis say little."]}, "run_times": {"this_property": ["r²SCAN single point with electric field gradients (36 atoms, 100 k-points, spin-polarised): 3.5 min on 16 vCPUs (Intel Xeon).", "r²SCAN single point with electric field gradients on a coarser k-mesh as a check (36 atoms, 48 k-points, spin-polarised): 3.5 min on 16 vCPUs (Intel Xeon).", "r²SCAN single point, 2 runs (36 atoms, 100 k-points, spin-polarised): 5.8 to 14 min each on 16 vCPUs (Intel Xeon).", "Together these used 7.0 vCPU-hours."]}}